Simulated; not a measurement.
{"title": "A matched pair for the selective deposition of HfO₂: HfCl₄, with aniline as the inhibitor, on Cu(111) and on GaN", "precursor": "HfCl₄ [hafnium tetrachloride]", "inhibitor": "aniline", "co-reactant": "H₂O [water]", "series": ["Selective deposition: HfCl₄ [hafnium tetrachloride], after aniline, on two surfaces. The first is bare Cu(111), and the second is each member in turn"], "method": "Plane-wave PAW DFT, on periodic slabs. Learned potentials quenched any glass and proposed the poses and paths, and r²SCAN+rVV10 refined the lowest, so it gives the structures, bond lengths and charges. The other functionals' energies are single points on those structures, with hybrids only where the slab has a gap. A lower pose or path may exist, and only a few sorts of first reaction were searched. On a layer those were up to three sorts at what is left of the surface, and one attack on the inhibitor.", "known_errors": "Such calculations failed our test of whether they predict a measured selectivity. A kinetic rule, which we fixed beforehand, turned their energies into a call of growth on one surface, on the other, or with no selectivity. It was right for 22 of 50 published cases (44%), where always saying “no selectivity” is right for 25. Of the 25 selective cases it got 6 and had 3 backwards, and it called 9 of the other 25 selective. Where all the functionals agreed it was right for 19 of 38. On 24 further cases it got 11, as does that same guess. This tests the slabs, the energies and that rule together, and says nothing of any one energy's accuracy. The simpler comparisons of rates that are given here weren't tested themselves, and neither they nor the methods' agreement should be read as a forecast of whether or where a film grows. Each surface is one small, ideal patch, which is taken to stay as it is. A rate is that of the most reactive site that was found, however scarce, so a face with few such sites can seem as reactive as one with many. Steps, grain boundaries, dirt, later reactions, the precursor's decomposition in the gas and the growth of nuclei are left out, so a ratio of first steps' rates isn't a film's selectivity. This method's transition states missed our check against measurements: r²SCAN+rVV10 put 18 of 19, mostly of small molecules on silicon and metals, lower against the gas than experiments do, and was off by 0.38 eV on average (76% of their mean size, or 3.7 decades in a rate at 250 °C), and rev-vdW-DF2 by 0.30 eV (59%). A second check judged r²SCAN+rVV10's mean errors by pass marks that we fixed beforehand. Its measurements are mostly of small molecules, and its desorptions mostly of weakly bound ones, near 200 K. The 55 free-energy barriers to desorption from metals were 22% off, mostly too high, which passes, but is no better than guessing one value for all (rev-vdW-DF2 was 30% off, mostly too low, and misses). Without Au and Ag r²SCAN+rVV10's error is 32%, which would miss. The 31 on bare oxides and graphite were 18% off, which passes (rev-vdW-DF2 was 29% off, and misses). The 20 prefactors of desorption were 1.5 decades off, mostly too high, which only just passes, but is no better than guessing one value for all. The 16 free-energy barriers to a first reaction on metals were 26% off, mostly too low, which misses (rev-vdW-DF2 was 26% off, mostly too low, and misses). The 14 free-energy barriers to a layer's decomposition on metals were 51% off, mostly too high, which misses, and is no better than guessing one value for all (rev-vdW-DF2 was 50% off, and misses). The worst was four times too high, in a perfect layer that left its fragments no free site, and 3 more layers gave no value. The 10 chances that a precursor reacts at a collision were 4.2 decades off, too high in 8, which misses, and is no better than guessing one value for all (rev-vdW-DF2 was 4.0 decades off, too high in 8, and misses). About half of those references are our estimates from the dose that saturates a face, whereas the calculation is for its best site. The 12 chances that H₂ or CH₄ reacts at a collision with a metal were 1.6 decades off, too high in 12, which passes (rev-vdW-DF2 was 1.0 decades off, too high in 10, and passes). The 43 full layers' densities were 27% off, which misses. On metals the outcome was right for 42 of 43 molecules that react on heating, and 18 of 27 that leave whole, which misses. Another 5 of its slowest cases hadn't ended. No rate was checked for a precursor of Mo, Ru or Hf, on a native oxide, or for any precursor on a layer. The GaN slab isn't in its lowest form. The values here count from the slab as it was prepared, unless they say otherwise.", "definitions": "Energies are electronic ones, in eV, with no zero-point term. A binding energy, a top and a reaction energy count from the surface and the molecule apart, and are negative where they lie lower. A reaction's top is its highest saddle, or what stands in for one, and its products may lie higher still. Its barrier is that top above the whole molecule's bound state, as it's given. No barrier was searched between that state and the gas or a path's start, so the desorption barrier is taken as the binding's size. A reaction's values are those of the site where its path was followed, and its product may lie lower at another. A table of the fastest reaction's rates takes each method's own fastest at each temperature. But on a layer each reaction's way in from the gas was followed too, and gives the top where it's the harder step. A layer's loss counts from the intact layer, with any co-reactant apart. It's that of one of the better-held molecules, so a weaker one may go sooner, and the last ones later. A method that has no value for it is given r²SCAN+rVV10's in the fates. Those and the uptakes are a freshly dosed layer's, before any co-reactant. A star marks what is bound to the surface, and ·H a molecule or ligand that has taken up a hydrogen.", "rates": {"about": "Rates are by transition-state theory, from each named method's energies on r²SCAN+rVV10's structures, with a value for each temperature. The spread is the range of the methods' logarithms. rev-vdW-DF2 and optB88-vdW are close kin, so their agreement shows little. Gases are ideal, with their translation, rigid rotation, symmetry number and spin. Calculated vibrations are r²SCAN+rVV10's harmonic ones, of the whole molecule and of the surface's light atoms that it engages. A small imaginary one counts as real, and any under 50 cm⁻¹ is raised to that. Vibrations from the clean face are r²SCAN+rVV10's harmonic ones for the same sort of state without the inhibitor, so they leave out any entropy that crowding takes. Estimated vibrations come from a rule of ours, which turns a gas's rigid motions into soft vibrations and is fitted to calculated ones, so their prefactors are only typical ones. On 919 calculated states, most of them outside that fit, it misses the free energy's thermal part by 12% on average (about 13-fold in a rate at 280 °C), and by far more with bulky ligands, so it's shifted to match a like calculated state where there is one. Every site is taken to cover 0.2 nm², to match the calculated one, to ignore its neighbours and to trap each molecule that strikes it while it's empty. Desorption follows from that by detailed balance. “At once” marks a constant over kT/h, about 10¹³ s⁻¹, where this theory fails and no spread is given. A reaction's rate is how fast an unreacted site is converted for good, if that were its only reaction. A product can fall back until its by-product leaves, or until a further step uses it up, which is assumed to take a second. Only the time that a site spends unreacted is counted, so a rate can exceed that step's. A layer's group that leaves as a molecule counts as lost only once it's in the gas. An H atom that splits off an arriving molecule on a metal is assumed not to return. The rate includes the wait for a molecule, so it can't exceed the collisions, and methods that all reach that limit may still differ on the barrier. Tunnelling, other conformers and a weakly bound molecule's free gliding are left out, so the spread isn't the whole error. These are single steps on an ideal face, and not rates of growth.", "celsius": [150, 250, 350], "pressures_Pa": {"precursor": 10, "inhibitor": 100, "co-reactant": 100}}, "surfaces": {"Cu(111)": {"is": "bare Cu(111)", "work_function_eV": {"r²SCAN+rVV10": 4.93}}, "GaN": {"is": "GaN(0001), with OH on three in four of the top Ga atoms and H₂O on the rest", "note": "The slab is undoped, so the field of the crystal's spontaneous polarisation isn't screened by carriers.", "slab's_band_edges_from_the_vacuum_eV": {"r²SCAN+rVV10": {"highest_filled": -6.6, "lowest_empty": -3.56}, "HSE06-D3(BJ)": {"highest_filled": -7.2, "lowest_empty": -3.44}}}}, "precursor_on_the_clean_surfaces": {"Cu(111)": {"cell": "0.88 nm², 64 atoms before the gas, 4×4 k-points and 510 eV", "whole_molecule": {"held_by": "4 bonds between its Hf and the face's Cu and 3 bonds between its Cl and the face's Cu", "shortest_distances_Å": {"its Hf to the face's Cu": 2.51, "its Cl to the face's Cu": 2.43}, "its_most_stretched_bond": "Hf–Cl, by 8%", "bader_charge_of_the_bound_molecule_e": -0.3, "binding_energy_eV": {"r²SCAN+rVV10": -1.24, "rev-vdW-DF2": -0.72, "optB88-vdW": -0.78, "spread": "0.52 eV (42%)"}, "vibrations": "calculated", "desorption": {"log10_prefactor_per_second_at_250_C": 16.5, "log10_rate_constant_per_second": {"r²SCAN+rVV10": [3.0, 5.6, 7.4], "rev-vdW-DF2": [9.2, 10.6, 11.6], "optB88-vdW": [8.5, 10.1, 11.1], "spread": [6.2, 5.0, 4.2]}}}, "fastest_reaction_by_r²SCAN+rVV10_at_250_C": {"equation": "HfCl₄ → HfCl₃* + Cl*", "doubts": ["Some of these results are doubtful; see the notes after them."], "sort": "scission of its Hf–Cl bond", "lengths_at_its_top_Å": {"Hf–Cl, parting": 2.95}, "bader_charge_of_the_gas's_atoms_at_its_end_e": -0.21, "reaction_energy_eV": {"r²SCAN+rVV10": -1.19, "rev-vdW-DF2": -0.71, "optB88-vdW": -0.77, "spread": "0.48 eV (40%)"}, "vibrations": "calculated", "log10_prefactor_per_second_at_250_C": 12.8, "notes_on_the_results": {"doubts": ["By r²SCAN+rVV10 at 250 °C its product mostly falls back, so its rate rests on the assumed further step, and would be higher if that is quicker, as when its parts move apart on the metal or one of them desorbs."]}}}, "GaN": {"cell": "1.05 nm², 132 atoms before the gas, 2×2 k-points and 540 eV", "doubts": ["Some of these results are doubtful; see the notes after them."], "whole_molecule": {"held_by": "3 bonds between its Hf and the face's O and 7 hydrogen bonds between its Cl and the face's H", "shortest_distances_Å": {"its Hf to the face's O": 2.14, "its Cl to the face's H": 1.99}, "its_most_stretched_bond": "Hf–Cl, by 16%", "bader_charge_of_the_bound_molecule_e": -0.07, "binding_energy_eV": {"r²SCAN+rVV10": -2.13, "rev-vdW-DF2": -1.71, "optB88-vdW": -1.92, "HSE06-D3(BJ)": -2.29, "ωB97M-V": -2.25, "spread": "0.58 eV (27%)"}, "vibrations": "calculated"}, "fastest_reaction_by_r²SCAN+rVV10_at_250_C": {"equation": "O–H* + HfCl₄ → O–HfCl₃* + HCl", "sort": "exchange of its Cl with the face's O–H", "lengths_at_its_top_Å": {"O–H, parting": 0.99, "H–Cl, forming": 1.95, "Hf–O, forming": 2.13}, "reaction_energy_with_the_by_product_in_the_gas_eV": {"r²SCAN+rVV10": -1.71, "rev-vdW-DF2": -1.39, "optB88-vdW": -1.57, "HSE06-D3(BJ)": -1.88, "ωB97M-V": -1.86, "spread": "0.49 eV (29%)"}, "desorption_barrier_of_the_by_product_eV": {"r²SCAN+rVV10": 0.34, "rev-vdW-DF2": 0.31, "optB88-vdW": 0.36, "HSE06-D3(BJ)": 0.35, "ωB97M-V": 0.26, "spread": "0.10 eV (29%)"}, "vibrations": "calculated", "log10_prefactor_per_second_at_250_C": 12.4, "notes_on_the_results": {"doubts": ["A path with a saddle 0.34 eV lower was passed over, for its poorer product or its other stages."]}}, "notes_on_the_results": {"doubts": ["2 of the face's protons moved to, or well towards, another atom under the bound molecule. The binding includes that, and no barrier to it was searched for."]}}}, "inhibitor_on_the_clean_surfaces": {"Cu(111)": {"cell": "0.88 nm², 64 atoms before the gas, 4×4 k-points and 510 eV", "whole_molecule": {"held_by": "1 bond between its N and the face's Cu", "shortest_distances_Å": {"its N to the face's Cu": 2.21}, "bader_charge_of_the_bound_molecule_e": 0.06, "binding_energy_eV": {"r²SCAN+rVV10": -1.18, "rev-vdW-DF2": -0.86, "optB88-vdW": -0.96, "spread": "0.32 eV (27%)"}, "vibrations": "calculated", "desorption": {"log10_prefactor_per_second_at_250_C": 17.2, "log10_rate_constant_per_second": {"r²SCAN+rVV10": [4.3, 6.8, 8.4], "rev-vdW-DF2": [8.1, 9.8, 11.0], "optB88-vdW": [6.9, 8.9, 10.2], "spread": [3.8, 3.0, 2.6]}}}, "fastest_reaction_by_r²SCAN+rVV10_at_250_C": {"equation": "aniline → NHPh* + H*, by N–H scission", "doubts": ["Some of these results are doubtful; see the notes after them."], "sort": "scission of its N–H bond", "lengths_at_its_top_Å": {"N–H, parting": 1.62}, "bader_charge_of_the_gas's_atoms_at_its_end_e": -0.78, "reaction_energy_eV": {"r²SCAN+rVV10": -0.78, "rev-vdW-DF2": -0.26, "optB88-vdW": -0.29, "spread": "0.52 eV (67%)"}, "vibrations": "calculated", "log10_prefactor_per_second_at_250_C": 12.5, "notes_on_the_results": {"doubts": ["By r²SCAN+rVV10 at 250 °C its H could return within a second, so its rate holds only if that H is carried off.", "Its reaction energy is that of a lower form of the product, to which no way was calculated."]}}, "other_reactions": [{"equation": "aniline → C₆H₆N* + H*, by C–H scission", "r²SCAN+rVV10": {"reaction_energy_eV": -0.48}}]}, "GaN": {"cell": "1.05 nm², 132 atoms before the gas, 2×2 k-points and 540 eV", "whole_molecule": {"held_by": "1 hydrogen bond between its N and the face's H and 1 hydrogen bond between its H and the face's O", "shortest_distances_Å": {"its N to the face's H": 1.82, "its H to the face's O": 2.1}, "bader_charge_of_the_bound_molecule_e": 0.06, "binding_energy_eV": {"r²SCAN+rVV10": -0.75, "rev-vdW-DF2": -0.67, "optB88-vdW": -0.83, "HSE06-D3(BJ)": -0.77, "ωB97M-V": -0.72, "spread": "0.16 eV (21%)"}, "vibrations": "calculated", "desorption": {"log10_prefactor_per_second_at_250_C": 17.5, "log10_rate_constant_per_second": {"r²SCAN+rVV10": [9.8, 11.3, 12.3], "rev-vdW-DF2": [10.7, 12.0, 12.9], "optB88-vdW": [8.8, 10.5, 11.6], "HSE06-D3(BJ)": [9.6, 11.1, 12.1], "ωB97M-V": [10.1, 11.5, 12.5], "spread": [1.9, 1.5, 1.3]}}}, "fastest_reaction_by_r²SCAN+rVV10_at_250_C": {"equation": "OH* + aniline → NHPh* + H₂O", "sort": "condensation of its N–H with the face's O–H group", "lengths_at_its_top_Å": {"N–H, parting": 1.28, "H–O, forming": 1.17, "Ga–N, forming": 2.0}, "reaction_energy_with_the_by_product_in_the_gas_eV": {"r²SCAN+rVV10": 0.49, "rev-vdW-DF2": 0.52, "optB88-vdW": 0.44, "HSE06-D3(BJ)": 0.34, "ωB97M-V": 0.48, "spread": "0.18 eV (37%)"}, "desorption_barrier_of_the_by_product_eV": {"r²SCAN+rVV10": 0.79, "rev-vdW-DF2": 0.71, "optB88-vdW": 0.74, "HSE06-D3(BJ)": 0.73, "ωB97M-V": 0.7, "spread": "0.09 eV (11%)"}, "vibrations": "calculated", "log10_prefactor_per_second_at_250_C": 10.0}}}, "inhibitor_layers": {"Cu(111)": {"form": "a layer of C₆H₆N from aniline, held by N–Cu bonds (aniline → C₆H₆N* + ½ H₂)", "height_Å": 6.4, "bonds_to_the_face": {"N–Cu": {"for_each_molecule": 2.0, "mean_Å": 2.04}}, "share_of_the_face_hidden_from_above": 1.0, "widest_opening_from_above_Å": 0.1, "widest_opening_with_one_missing_Å": 1.8, "energy_of_adding_the_first_eV": {"r²SCAN+rVV10": -0.46, "rev-vdW-DF2": -0.1, "optB88-vdW": -0.18, "spread": "0.36 eV (78%)"}, "loss_by_H₂O": {"equation": "C₆H₆N* + H₂O → aniline + OH*", "doubts": ["Some of these results are doubtful; see the notes after them."], "reaction_energy_with_the_by_product_in_the_gas_eV": {"r²SCAN+rVV10": 0.24, "rev-vdW-DF2": 0.18, "optB88-vdW": 0.34, "spread": "0.16 eV (67%)"}, "the_same_with_the_product_settled_to_a_lower_form_which_the_rates_do_not_use_eV": {"r²SCAN+rVV10": 0.1, "rev-vdW-DF2": 0.03, "optB88-vdW": 0.17, "spread": "0.14 eV (140%)"}, "vibrations": "calculated", "log10_rate_per_molecule_per_second": {"r²SCAN+rVV10": [0.7, 0.9, 1.0], "rev-vdW-DF2": [-0.9, -0.4, 0.0], "optB88-vdW": [-0.5, 0.0, 0.3], "spread": [1.6, 1.3, 1.0]}, "notes_on_the_results": {"doubts": ["The layer is crowded, in that its weakest molecule gains 0.6 eV less than a lone one in r²SCAN+rVV10. Any one molecule's loss can relieve that, so a fast loss may only thin the layer."]}}, "notes_on_the_results": {"doubts": ["At 200 °C, with the inhibitor at 100 Pa and what it gives off at 0.1 Pa, this layer's free energy is about 1.2 eV a cell above that of the clean face, by r²SCAN+rVV10 and a lone molecule's thermal terms. So it would fill only with more of the inhibitor, or less of that gas."]}}, "GaN": {"form": "a layer of C₆H₆N from aniline, held by N–Ga bonds, in place of some of the face's OH (aniline + OH* → C₆H₆N* + H₂O)", "doubts": ["Some of these results are doubtful; see the notes after them."], "molecules_in_the_cell": 3, "molecules_per_nm2": 2.9, "height_Å": 5.0, "bonds_to_the_face": {"N–Ga": {"for_each_molecule": 1.0, "mean_Å": 2.09}}, "hydrogen_bonds": {"its N–H to the face's O": {"for_each_molecule": 2.0, "mean_Å": 1.87}}, "share_of_the_face_hidden_from_above": 0.71, "widest_opening_from_above_Å": 3.7, "widest_opening_with_one_missing_Å": 5.5, "face's_protons_left_in_the_cell": {"O–H": 9}, "energy_of_adding_the_first_eV": {"r²SCAN+rVV10": 0.07, "rev-vdW-DF2": 0.11, "optB88-vdW": -0.02, "HSE06-D3(BJ)": -0.06, "ωB97M-V": -0.04, "spread": "0.17 eV"}, "notes_on_the_results": {"doubts": ["By r²SCAN+rVV10 this form wouldn't be taken up in 100 s at 100 Pa and then stay for a second, between 100 and 300 °C, so the layer may not form.", "A proton moved as the first molecule relaxed, so that its energy is that of C₆H₇N, and not quite its equation's.", "Its first molecule's energy is +0.07 eV in r²SCAN+rVV10, where the separate calculation of its reactions on the clean face gave +0.49, at another site or in another pose or cell."]}}}, "precursor_on_a_full_layer": {"GaN": "It wasn't calculated, since this layer isn't shown to stay at any of these temperatures, by any of the methods."}, "precursor_on_a_layer_with_one_molecule_missing": {"Cu(111)": {"note": "These take the layer as given, though r²SCAN+rVV10 doesn't show it to stay at 350 °C.", "cell": "1.48 nm², with 199 atoms in the slab and its layer, 2×2 k-points and a cutoff of 510 eV", "not_searched": ["The products of scission of its Hf–Cl bond didn't keep their bonds as DFT relaxed them."], "whole_molecule": {"held_by": "no bond or hydrogen bond, going by distances", "shortest_distances_Å": {"its Hf to an inhibitor's H": 3.23}, "height_of_its_Hf_above_the_undisturbed_layer's_highest_heavy_atom_Å": 3.1, "bader_charge_of_the_bound_molecule_e": -0.01, "binding_energy_eV": {"r²SCAN+rVV10": -0.38, "rev-vdW-DF2": -0.32, "optB88-vdW": -0.5, "spread": "0.18 eV (47%)"}, "vibrations": "estimated", "desorption": {"log10_rate_constant_per_second": {"r²SCAN+rVV10": ["at once", "at once", "at once"], "rev-vdW-DF2": ["at once", "at once", "at once"], "optB88-vdW": [11.8, 12.8, "at once"]}}}}, "GaN": "It wasn't calculated, since this layer isn't shown to stay at any of these temperatures, by any of the methods."}, "run_times": {"about": "Measured hours of all the calculations that this pair draws on, most of which other records share. A card is a GPU.", "programs": ["dft", "dft", "PET-MAD-S 1.6.0", "dft-python", "simple-dftd3 1.7"], "r²SCAN+rVV10": {"core_hours": 1198.96}, "rev-vdW-DF2": {"core_hours": 174.76}, "optB88-vdW": {"core_hours": 173.18}, "HSE06-D3(BJ)": {"core_hours": 164.34}, "ωB97M-V": {"core_hours": 556.94}, "searches, and other runs": {"core_hours": 878.61, "card_hours": 0.27}}}